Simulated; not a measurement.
{"formula": "C22H20B2F8N4", "space_group": "P-1", "property": "Bader charges", "method": {"name": "r²SCAN+rVV10, with Bader's analysis of the density", "program": "our DFT code", "known_error": "In our tests on over 100 crystals, our DFT code's and VASP's mean charges of an element differed by 0.01 e in the median, and by about 0.3 e at most, in perchlorates, where our DFT code's match a calculation with all the electrons."}, "notes": ["Sites are numbered by element in the order of the structure's list, and are given only where an element's atoms differ by 0.05 e or more.", "A Bader charge is not an oxidation state: in a salt it's usually smaller, and in an alloy it also counts how the atoms share the space.", "Our own script averages the atoms' charges, and gives any maximum of the density on a bond between two like atoms of a non-metal or metalloid to those atoms.", "The remaining notes are on the crystal's structure and ground state.", "In a crystal of molecules, the gap in r²SCAN+rVV10 was typically 35 to 45% narrower than by G₀W₀ in our tests."], "values": {"mean_charges_e": {"C": 0.19, "H": 0.15, "B": 2.51, "N": -1.33, "F": -0.87}, "charges_of_unlike_sites_e": {"C1": -0.01, "C2": 0.56, "C3": -0.02, "C4": 0.47, "C5": 0.59, "C6": -0.03, "C7": 0.03, "C8": 0.0, "C9": 0.02, "C10": 0.03, "C11": 0.49, "H1": 0.13, "H2": 0.53, "H3": 0.15, "H4": 0.08, "H5": 0.12, "H6": 0.05, "H7": 0.13, "H8": 0.17, "H9": 0.08, "H10": 0.04}, "mean_basin_volumes_Å3": {"C": 10.0, "H": 5.5, "B": 1.0, "N": 14.1, "F": 15.9}}, "structure": {"cell": {"a": 5.254, "b": 9.194, "c": 11.123, "alpha": 91.26, "beta": 93.42, "gamma": 105.51}, "sites": [["C", "2i", 0.0161, 0.4324, 0.1937], ["C", "2i", 0.0624, 0.2907, 0.2003], ["C", "2i", 0.1802, 0.5512, 0.8901], ["C", "2i", 0.2625, 0.2596, 0.2864], ["C", "2i", 0.2515, 0.811, 0.9539], ["C", "2i", 0.3155, 0.6734, 0.9649], ["C", "2i", 0.3532, 0.8288, 0.5749], ["C", "2i", 0.3634, 0.6792, 0.5701], ["C", "2i", 0.3882, 0.9469, 0.0323], ["C", "2i", 0.4451, 0.3658, 0.3604], ["C", "2i", 0.4568, 0.0681, 0.353], ["H", "2i", 0.1253, 0.5274, 0.2515], ["H", "2i", 0.1306, 0.0372, 0.2359], ["H", "2i", 0.1996, 0.8651, 0.525], ["H", "2i", 0.221, 0.4421, 0.8967], ["H", "2i", 0.2162, 0.5968, 0.514], ["H", "2i", 0.2416, 1.007, 0.0531], ["H", "2i", 0.4461, 0.4834, 0.3591], ["H", "2i", 0.446, 0.9492, 0.3438], ["H", "2i", 0.4644, 0.6643, 0.0339], ["H", "2i", 0.47, 0.9117, 0.1159], ["B", "2i", 0.1856, 0.2287, 0.6793], ["N", "2i", 0.0684, 0.8282, 0.8714], ["N", "2i", 0.2732, 0.1147, 0.2882], ["F", "2i", 0.036, 0.1852, 0.7801], ["F", "2i", 0.1064, 0.3448, 0.6219], ["F", "2i", 0.142, 0.104, 0.5986], ["F", "2i", 0.4551, 0.2782, 0.7176]], "relaxed_in": "r²SCAN+rVV10", "starting_structure": "a measured one from the Crystallography Open Database"}, "ground_state": {"method": "r²SCAN+rVV10", "program": "our DFT code", "energy_above_hull_meV_per_atom": 171, "magnetic_order": "none"}, "notes_on_the_results": {"notes": ["The remaining notes are on the crystal's structure and ground state.", "Its volume ends 6% smaller than in the measured structure from which it began. The calculation leaves out thermal and zero-point expansion."]}, "run_times": {"this_property": ["Our DFT code, r²SCAN+rVV10 single point with Bader charges (56 atoms, 84 k-points): 34 s on 16 vCPUs (AMD EPYC)."]}}